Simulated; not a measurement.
{"formula": "Ag2HfF6", "space_group": "P2_1/c", "property": "spin–orbit splittings at the band edges", "method": {"name": "r²SCAN with spin–orbit coupling", "program": "dft", "known_error": "In our tests on 11 semiconductors with no atom heavier than tellurium, r²SCAN's split-off energies were typically 5% under the measured ones (in Carrier and Wei, arXiv:cond-mat/0403409), while its gaps are usually too narrow, and its spin splittings have had only one test against measurement (Sakano et al., arXiv:1205.3005)."}, "notes": ["The bands, and so the gap, were made self-consistent with spin–orbit coupling, with no atom moved.", "The crystal has an inversion, which with time reversal keeps every level twofold, so no band's spins are split.", "Coordinates of k are in the reciprocal axes of the conventional cell.", "The remaining notes are on the crystal's structure and ground state.", "r²SCAN puts Cu's and Ag's filled d levels too high, so such a compound's gap is typically 1 to 2 eV too narrow, and can close."], "caution": "The crystal's structure or ground state is in some doubt; see the notes after the results.", "structure": {"cell": {"a": 5.907, "b": 6.039, "c": 9.673, "beta": 118.43}, "sites": [["Ag", "4e", 0.3221, 0.0718, 0.7689], ["Hf", "2a", 0, 0, 0], ["F", "4e", 0.0386, 0.1036, 0.2068], ["F", "4e", 0.2427, 0.7522, 0.6068], ["F", "4e", 0.3122, 0.1788, 0.04]], "relaxed_in": "r²SCAN", "starting_structure": "a calculated one from the Alexandria database"}, "values": {"r²SCAN_gap_without_the_coupling_eV": 2.88, "r²SCAN_gap_with_the_coupling_eV": 2.79, "valence_top_at": "near k = (0.33, 0, −0.17)", "conduction_bottom_at": "Γ", "valence_spin_splitting_meV": 0, "valence_spin_splitting_coefficient_α_eV_Å": 0, "conduction_spin_splitting_meV": 0, "conduction_spin_splitting_coefficient_α_eV_Å": 0}, "ground_state": {"method": "r²SCAN", "program": "dft", "energy_above_hull_meV_per_atom": 74, "magnetic_order": "none"}, "notes_on_the_results": {"notes": ["Without the coupling, neither edge is a threefold level that lies clear of the other bands, so no split-off energy is given.", "The remaining notes are on the crystal's structure and ground state.", "The crystal lies 74 meV per atom above another structure of this formula, one built by analogy with a form of K₂HfF₆, in space group C2/c."]}, "run_times": {"this_property": ["r²SCAN+SOC single point with band energies (18 atoms, 36 k-points, with a search for the band edges over many further k-points): 13 s on 16 vCPUs (AMD EPYC)."]}}